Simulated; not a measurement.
{"formula": "FeO2H", "space_group": "Cmcm", "property": "effective masses", "method": {"name": "r²SCAN+U without spin–orbit coupling or phonons, as the bare bands' conductivity masses, averaged over each edge's carriers at 300 K", "program": "The DFT code and BoltzTraP2 26.3.1"}, "notes": ["A carrier's mass is the harmonic mean over directions.", "The distance to the next band is the least at one k-point, among the states within 0.1 eV of the edge.", "The moments are held in their order, which a real crystal may have lost at 300 K. Another order, even of nearly the same energy, can halve or double a heavy mass.", "Values are capped at 50 mₑ. A heavier mass is only rough, and the interpolation's noise can make it far too light.", "These masses can depend strongly on the U, and with the same U two codes differed by a quarter in one of our tests. Real carriers in such a crystal may hop as small polarons, which are left out.", "The remaining notes are on the crystal's structure and ground state.", "A real form can lie above another if it is made at high pressure or temperature. DFT can also misrank two forms, as r²SCAN puts rutile above anatase, and hcp Co above bcc.", "In our tests on oxides, the gap in r²SCAN with a U missed measured ones by 0.5 eV on average, and was about as often too wide as too narrow.", "r²SCAN+U can choose the wrong magnetic order, or give one to a crystal that really has none."], "caution": "Some of these results are doubtful; see the notes after them.", "values": {"electron_mass_mₑ": 3.3, "electron_masses_by_direction_mₑ": {"along a": 1.2, "along b": 14, "along c": "over 50"}, "electron_density_of_states_mass_mₑ": 6.3, "effective_density_of_conduction_states_at_300_K_per_cm3": 3.9e+20, "distance_to_the_next_conduction_band_of_its_spin_eV": 0.0, "hole_mass_mₑ": 2.7, "hole_masses_by_direction_mₑ": {"along c": 1.5, "along a": 2.5, "along b": 20}, "hole_density_of_states_mass_mₑ": 6.7, "effective_density_of_valence_states_at_300_K_per_cm3": 4.4e+20, "distance_to_the_next_valence_band_of_its_spin_eV": 0.0}, "structure": {"cell": {"a": 3.066, "b": 11.876, "c": 3.866}, "sites": [["Fe", "4c", 0, 0.3275, 0.25], ["O", "4c", 0, 0.7073, 0.25], ["O", "4c", 0, 0.9389, 0.25], ["H", "4a", 0, 0, 0]], "relaxed_in": "r²SCAN+U (U = 2.5 eV on Fe)", "starting_structure": "a calculated one from the Materials Project"}, "ground_state": {"method": "r²SCAN+U", "program": "dft", "energy_above_hull_meV_per_atom": 60, "magnetic_order": "antiferromagnetic"}, "notes_on_the_results": {"notes": ["Electrons: 1.20 mₑ along a, 13.7 along b and 120 along c, with a harmonic mean of 3.27. Their density-of-states mass, with all bands and valleys, is 6.26 mₑ. At the edge's own wavevector, the next band of its spin lies 0.11 eV higher. Among the states within 0.1 eV of the edge, that vertical distance falls to zero.", "The magnetic cell is twice as large as the crystal's primitive cell. That folds the bands, so the next band can be the same one, brought from another wavevector.", "The remaining notes are on the crystal's structure and ground state.", "The crystal lies 60 meV per atom above another structure of this formula, a measured one (COD 2211652) in space group Pnma."], "on_the_method": {"known_error": "We have no test on magnets or on bands as narrow as its electrons', whose masses depend strongly on the functional and the U, and whose real carriers often hop as small polarons."}}, "run_times": {"this_property": ["r²SCAN+U single point with band energies, 6 runs (16 atoms, 288 k-points, spin-polarised): from 11 s (bands at 1 k-point) to 23 s (bands at 320 k-points) on 16 vCPUs (AMD EPYC), summing to 95 s.", "BoltzTraP2, band interpolation and Boltzmann transport (16 atoms, 12 bands, 642 irreducible k-points): 22 s on 4 vCPUs (AMD EPYC).", "Together these used 27 vCPU-minutes."]}}